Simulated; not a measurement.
{"formula": "Rb2TlTiCl6", "space_group": "Pmmn", "property": "magnetic ordering temperature, exchange couplings and magnons", "method": {"name": "r²SCAN+U+rVV10 (U = 1.4 eV on Ti) fit to collinear orders' energies, with a classical Monte Carlo", "program": "The DFT code and UppASD 6.0.2", "known_error": "On oxides and fluorides with a U it was mostly too low, and came within a quarter of the measured ordering temperature for 7 of 9 in our first test but only 1 of 11 in a second, where it gave 0.1 to 2 times the measured one, and it was far too high for a ferromagnetic iodide."}, "notes": ["These values belong to the calculated collinear order, which may well not be the real one, and another order would have others.", "The couplings are from the energies of collinear orders, with the relaxed crystal held. 13 runs were made, in cells of up to 40 atoms. The k-meshes have 12 to 24 points.", "The Curie–Weiss temperature is much rougher than an ordering temperature, and can have the wrong sign where couplings compete.", "With the same couplings, quantum spins S would have mean-field and Curie–Weiss temperatures (S + 1)/S times as large as these classical ones.", "With a U the couplings and magnons may still be too strong. Classical spins order too low, which can hide that in the temperature.", "The values leave out spin–orbit coupling.", "The remaining notes are on the crystal's structure and ground state.", "In our tests on five chlorides and bromides, the gap in r²SCAN with a U was up to 1.5 eV too narrow.", "r²SCAN+U+rVV10 can choose the wrong magnetic order, or give one to a crystal that really has none.", "A U can give moments to a compound with one d electron that really has none, as it does the metal SrVO₃, and VO₂, whose ions really pair."], "caution": "Some of these results are doubtful; see the notes after them.", "structure": {"origin_choice": 2, "cell": {"a": 7.105, "b": 10.706, "c": 8.396}, "sites": [["Rb", "4e", 0.25, 0.0292, 0.1885], ["Tl", "2a", 0.25, 0.25, 0.694], ["Ti", "2b", 0.25, 0.75, 0.8001], ["Cl", "4e", 0.25, 0.5212, 0.8017], ["Cl", "4f", 0.5059, 0.25, 0.399], ["Cl", "4f", 0.5152, 0.25, 0.9871]], "relaxed_in": "r²SCAN+U+rVV10 (U = 1.4 eV on Ti)", "starting_structure": "a calculated one from the Alexandria database"}, "values": {"curie_temperature_K": null}, "ground_state": {"method": "r²SCAN+U+rVV10", "program": "dft", "energy_above_hull_meV_per_atom": 37, "magnetic_order": "ferromagnetic", "kind_of_order_is_decided_in_this_method": false}, "notes_on_the_results": {"notes": ["The fit is too poor for any of the figures below to be given as a value. Such a misfit comes from couplings of more than two spins, from orbitals that are filled differently in different orders, or from longer couplings than could be fitted.", "They are fitted to E = −Σ J e·e over pairs of unit vectors, so a positive J favours parallel spins. There are 4 couplings, out to 8.4 Å, which take in those of longer bonds. Of the couplings, 3 are too small to tell from none, and taken as none. The fit misses the energies by 0.04 meV per spin, where those energies span 0.18 meV per spin. The spins are Ti 1.0 μB, by the orders' net moments.", "The chief couplings in meV, each with the first atom's number of such neighbours: Ti–Ti −0.05 (2 at 8.40 Å).", "All of one atom's couplings add up to: Ti −0.10 meV.", "Cooled in UppASD, the model ends in a spiral or canted state, 0.10 meV per spin below this order. In that state the Ti–Ti pairs at 8.40 Å that are parallel in this order have a mean cosine of −1.00.", "In a classical Monte Carlo (UppASD) it is disordered even at a twenty-fifth of the 0.40 K of mean field, so no ordering temperature or magnons are given. Its couplings of over a twentieth of the strongest join the spins only into chains. The Curie–Weiss temperature is −0.40 K for these classical spins.", "The remaining notes are on the crystal's structure and ground state.", "The magnetic order is undecided, since the lowest states are too close to rank with confidence. The spins lie 7.1 Å or more apart and hardly couple, so they would be paramagnetic at all but the lowest temperatures.", "The gap depends on the order: in r²SCAN+U+rVV10 and on the same k-points, another state, with opposed spins and no net moment, has a gap that is 0.10 eV wider."]}, "run_times": {"this_property": ["r²SCAN+U+rVV10 single point, 13 runs (spin-polarised): from 12 s (20 atoms, 24 k-points) to 53 s (40 atoms, 12 k-points) on 16 vCPUs (Intel Xeon), summing to 5.8 min.", "UppASD, classical Heisenberg Monte Carlo temperature scan with the model's ground state (2 spins and 2 couplings per cell, supercells of some thousands of spins): 14 s on 16 vCPUs (Intel Xeon).", "Together these used 97 vCPU-minutes."]}}